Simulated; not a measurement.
{"formula": "MoF5", "space_group": "C2/m", "property": "relaxed structure and ground state", "method": {"name": "PBE+D3", "program": "dft", "in_general": "The crystal is relaxed with density functional theory in a plane-wave PAW code, using PBE+D3, with spin. That is PBE, a GGA functional, with the D3(BJ) correction for dispersion forces. DFT starts from a learned potential's guess (PET-MAD or PET-OMat) where that lies near the starting structure, and from the starting structure too where the guess goes far. A few collinear magnetic orders are tried wherever a moment survives, and the relaxation keeps the starting symmetry unless such an order lowers it. All this is at 0 K, for perfectly ordered crystals, without zero-point energy, spin–orbit coupling or a Hubbard U."}, "caution": "Some of these results are doubtful; see the notes after them.", "values": {"volume_Å3_per_atom": 15.31, "density_g_per_cm3": 3.45, "formation_energy_eV_per_atom": -2.446, "band_gap_eV": 0.33, "least_direct_gap_eV": 0.33, "magnetic_order": "ferrimagnetic", "net_spin_moment_μB_per_formula_unit": 0.0, "largest_atomic_spin_moment_μB": 0.44}, "structure": {"cell": {"a": 9.707, "b": 14.393, "c": 5.279, "beta": 94.79}, "sites": [["Mo", "4g", 0, 0.2032, 0], ["Mo", "4i", 0.2579, 0, 0.7502], ["F", "4i", 0.137, 0, 0.4663], ["F", "4i", 0.3282, 0, 0.0821], ["F", "8j", 0.1013, 0.1841, 0.3027], ["F", "8j", 0.1148, 0.2923, 0.8783], ["F", "8j", 0.127, 0.1014, 0.8712], ["F", "8j", 0.1284, 0.4078, 0.3576]], "relaxed_in": "PBE+D3", "starting_structure": "a calculated one from the Materials Project", "before_relaxation": {"space_group": "C2/m", "cell": {"a": 9.505, "b": 14.109, "c": 5.052, "beta": 96.62}, "sites": [["Mo", "4g", 0, 0.2069, 0], ["Mo", "4i", 0.2596, 0, 0.7422], ["F", "4i", 0.1328, 0, 0.4434], ["F", "4i", 0.3372, 0, 0.0886], ["F", "8j", 0.1055, 0.1878, 0.3192], ["F", "8j", 0.1186, 0.2966, 0.8807], ["F", "8j", 0.1272, 0.1024, 0.8696], ["F", "8j", 0.1272, 0.4053, 0.3667]]}}, "notes_on_the_results": {"notes": ["Relaxed MoF₅: space group C2/m, 24 atoms in the primitive cell, 15.31 Å³ per atom, 3.45 g/cm³", "Neighbours: Mo1 has 6 F (2 at 1.83, 2 at 1.85 and 2 at 2.07 Å) [MoF₆ octahedron, uneven bonds, angles 84 to 96°]. Mo2 has 6 F (4 at 1.82 to 1.85 and 2 at 2.07 Å) [MoF₆ octahedron, uneven bonds, angles 83 to 96°]. F1, F2, F3, F4 and F6 have 1 Mo at 1.82 to 1.85 Å. F5 has 2 Mo at 2.07 Å (179° apart).", "The strongest bonds, judged by their lengths, form separate Mo₄F₂₀ groups, and the shortest contact between those is F–F at 2.71 Å.", "Formation energy: −2.446 eV per atom, from bcc Mo (space group Im-3m) and F₂ molecules.", "D3's coefficients for Mo aren't steady in this crystal. As its lengths go from 85% to 102%, their change moves D3's energy by 30 meV per atom, by the program s-dftd3. In our tests of HSE06+D3, crystals in which it moved by over 8 meV per atom typically came out 2% larger in volume than in r²SCAN+rVV10, and others 3% smaller. So this cell and its energy may be false.", "Magnetism: ferrimagnetic, with no net moment. Its opposed Mo moments are equal, as in an antiferromagnet, and it counts as ferrimagnetic only because no symmetry relates their sites. Spins are opposed in all of the Mo1–Mo2 pairs at 4.14 Å and in all at 5.00 Å. The pairs that F bridges at over 140° are Mo–F–Mo at 4.14 Å (179°), all opposed. The moments within atomic spheres, whose radii are about 0.4 of each atom's shortest bond and so grow with it, are Mo1 0.44, Mo2 −0.44, F4 0.06, F6 −0.06 μB.", "No state is clearly lower than this one, of those found from 23 collinear starts. On the structure relaxed from parallel spins, rougher runs with fewer k-points give the states these energies in meV per Mo, by the share of pairs that are opposed: all of Mo1–Mo2 at 4.14 Å, none at 5.01 Å and all of Mo1–Mo1 at 5.26 Å, −40; all of Mo1–Mo2 at 4.14 Å, half at 5.01 Å and none of Mo1–Mo1 at 5.26 Å, −40; all of Mo1–Mo2 at 4.14 Å, all at 5.01 Å and all of Mo1–Mo1 at 5.26 Å, −40; this order (all of Mo1–Mo2 at 4.14 Å, all at 5.01 Å and none of Mo1–Mo1 at 5.26 Å), −40; parallel, 0. With each relaxed and with the full k-points, this state lies 42 meV per Mo below parallel spins. The order that is lowest in the list has no final run to set against this one, so the pattern of the opposed spins is in doubt. The list leaves out further states, from −40 up. In the list, the state at 0 is a metal.", "Band gap (PBE+D3): 0.33 eV, direct, at the zone-boundary point k = (0.5, 0.5, −0.5). Both edges belong to the spin of the negative moments. The valence bands are as high at Γ, to within 0.01 eV. The conduction bands are as low at a point near k = (0.65, 0, −0.52), to within 0.01 eV. Here k is in the reciprocal axes of the conventional cell."], "on_the_method": {"caveats": ["The order that is lowest in the list has no final run to set against this one, so the pattern of the opposed spins is in doubt.", "D3's coefficients for Mo aren't steady in this crystal. As its lengths go from 85% to 102%, their change moves D3's energy by 30 meV per atom, by the program s-dftd3. In our tests of HSE06+D3, crystals in which it moved by over 8 meV per atom typically came out 2% larger in volume than in r²SCAN+rVV10, and others 3% smaller. So this cell and its energy may be false.", "D3's coefficients change steeply with this crystal's size, which may have given it a false cell, energy, modulus or magnetic order."]}}, "run_times": {"this_calculation": ["PBE+D3 single point, 2 runs (24 atoms): 9 s (54 k-points, light settings) and 11 s (36 k-points, spin-polarised) on 4 vCPUs (AMD EPYC).", "PBE+D3 single point, 25 runs (spin-polarised, light settings): from 5 s (24 atoms, 54 k-points) to 36 s (48 atoms, 30 k-points) on 16 vCPUs, summing to 4.5 min.", "PBE+D3 relaxation, 6 runs (spin-polarised): from 16 s (24 atoms, 54 k-points, 8 steps) to 3.6 min (24 atoms, 120 k-points, 10 steps) on 16 vCPUs, summing to 6.7 min.", "PBE+D3 single point with band energies, 2 runs (24 atoms, 128 k-points, spin-polarised): 19 s (bands at 68 k-points) and 21 s (bands at 119 k-points) on 16 vCPUs (AMD EPYC).", "s-dftd3, D3 dispersion energies at several volumes (24 atoms): 1 s on 4 vCPUs (AMD EPYC).", "Together these used 3.2 vCPU-hours."]}}